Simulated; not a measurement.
{"series": "A molecule breaks one of a surface atom's bonds (the etchant: H₂O₂; the proton's relay: none; the surface: Si₀.₅Ge₀.₅(100)-(2×1), with one H on each dimer atom; the site: 2; the atom's end groups: H; the atom's bonds to the solid: 3; the kind of bond: one to the solid)", "what_changes": "the bond", "about": "These values are gathered from the members' own records, and the series may have further members that aren't given here. A pair of members is compared in the methods that have both. The methods disagree on it if two put it in opposite orders, each by more than any stated margin, and it's otherwise too close to tell if one is within that margin. Signs are counted likewise. A percentage is null where the mean size is within the margin. Agreement between methods doesn't show that they're right.", "quantities": [{"quantity": "the reaction energy, in eV", "methods_and_checks": ["Plane-wave PAW DFT on slabs in VASP 6.6.1, with no zero-point terms. A learned potential proposed the structures, r²SCAN+rVV10 converged them, and any other method is a single point on those. Where 17 saddles from the same search were set against experiments, mostly for small molecules on silicon and metals, r²SCAN+rVV10's energy from the gas was off by 0.38 eV on average (70% of their mean size), and too low in 16. Against seven measured activation energies of eliminations from silanes, halodisilanes and germanes in the gas, r²SCAN+rVV10 with zero-point terms was off by 0.18 eV on average (8%), and missed our mark on the changes between like reactions (0.28 eV off, or about 100% of their mean size). On those molecules ωB97M-V (7%) and CCSD(T) (5%) met our marks. The highest step of one atom's removal didn't predict the measured activation energies of eight whole etches of Si and SiO₂, and missed our mark. Three of those, all by halogens or their atoms, had a stage for which no path to a stable product was found, and the other five were off by 0.8 eV on average (about 80%). These checks, and any counts of repeated searches, are from calculations in our DFT code, another code. The quickest 26 of 28 steps that were searched afresh in both codes had the same sort of outcome, though in one a search found only a part of the path. Their r²SCAN+rVV10 barriers and other energies differed by a mean 0.018 eV (under 2%), and by at most 0.05 eV but for two reaction energies (0.13 and 0.28 eV), whose searches probably found different products. The other 2 weren't compared. RPBE has no dispersion term, so can put a state that dispersion binds, as it does a large adsorbed molecule, far too high. The methods' agreement is therefore also counted without it."], "members": [{"member": "to *Ge (a back bond)", "note": "Its own record lists a doubt. A search for the etchant's first reaction there has a record of its own.", "r²SCAN+rVV10": -3.75, "HSE06-D3(BJ)": -3.57, "rev-vdW-DF2": -3.46, "RPBE": -2.79}, {"member": "to *Si (a back bond)", "note": "Its own record lists a doubt. A search for the etchant's first reaction there has a record of its own.", "r²SCAN+rVV10": -4.29, "HSE06-D3(BJ)": -4.1, "rev-vdW-DF2": -3.98, "RPBE": -3.3}], "agreement": {"margin": 0.03, "all methods but RPBE": {"on_each_member's_sign": {"agree": 2, "disagree": 0}, "on_each_pair's_order": {"agree": 1, "disagree": 0}}, "all methods": {"on_each_member's_sign": {"agree": 2, "disagree": 0}, "on_each_pair's_order": {"agree": 1, "disagree": 0}}, "HSE06-D3(BJ) against r²SCAN+rVV10": {"on_each_member's_sign": {"agree": 2, "disagree": 0}, "on_each_pair's_order": {"agree": 1, "disagree": 0}, "mean_difference": 0.185, "mean_absolute_difference_as_percent_of_the_mean_size": 4.6, "mean_absolute_difference_in_changes_between_members_as_percent_of_their_mean_size": 1.9}, "rev-vdW-DF2 against r²SCAN+rVV10": {"on_each_member's_sign": {"agree": 2, "disagree": 0}, "on_each_pair's_order": {"agree": 1, "disagree": 0}, "mean_difference": 0.3, "mean_absolute_difference_as_percent_of_the_mean_size": 7.5, "mean_absolute_difference_in_changes_between_members_as_percent_of_their_mean_size": 3.7}, "RPBE against r²SCAN+rVV10": {"on_each_member's_sign": {"agree": 2, "disagree": 0}, "on_each_pair's_order": {"agree": 1, "disagree": 0}, "mean_difference": 0.975, "mean_absolute_difference_as_percent_of_the_mean_size": 24.3, "mean_absolute_difference_in_changes_between_members_as_percent_of_their_mean_size": 5.6}}}]}